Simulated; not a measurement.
{"formula": "Ta4Nb2C3P3", "space_group": "C2/c", "property": "relaxed structure and formation energy", "method": {"name": "r²SCAN", "program": "dft", "known_error": "On compounds other than oxides and halides in our tests, it missed measured formation enthalpies by 0.06 eV per atom and volumes by 1.6% on average. Its competing phases and elements may have used any of our builds. Put on one zero, their energies agreed within 0.13 meV per atom in nine of ten, but about one magnetic run in fifty ended in another state."}, "notes": ["A learned potential took the relaxation's first steps, and DFT finished it. No distortion of lower symmetry was looked for, except any that an order of spins or orbitals brings, so the crystal may be unstable against one.", "The values with spin–orbit coupling rest on a further run, with no atom moved. All the others leave it out.", "The hull is built from a list of measured and predicted phases of these elements, in the same method. Most of those were relaxed by a learned potential and then loosely by DFT, which in a few left the potential's cell as it was.", "In our tests the cohesive energies of 22 transition metals missed by 0.4 eV per atom on average, and a compound carries its elements' errors in proportion.", "The states at the Fermi level are averaged over about 0.1 eV.", "A label such as Ta1 counts that element's sites, in the structure's order.", "Our list of phases has no other structure of this formula, so none was compared."], "values": {"formation_energy_eV_per_atom": -0.858, "energy_above_hull_meV_per_atom": 26, "cohesive_energy_eV_per_atom": 7.33, "band_gap_eV": 0.0, "states_at_fermi_level_per_eV_per_atom": 0.3, "unenhanced_sommerfeld_coefficient_mJ_per_K2_per_mol_of_atoms": 0.72, "density_g_per_cm3": 10.62, "volume_Å3_per_atom": 13.54, "magnetic_order": "none", "formation_energy_with_spin_orbit_eV_per_atom": -0.853, "band_gap_with_spin_orbit_eV": 0.0, "states_at_fermi_level_with_spin_orbit_per_eV_per_atom": 0.31, "dimensions_of_bonding": 3, "is_polar": false, "nearest_neighbours_Å": {"Ta–C": 2.21, "Nb–C": 2.24, "Ta–P": 2.56}, "neighbours": {"Ta1 and Ta2": "3 C at 2.21 Å, 3 P at 2.56 to 2.58 Å, 4 Nb at 2.97 to 3.32 Å and 6 Ta at 2.99 to 3.46 Å [TaC₃P₃ octahedron, angles 80 to 97°]", "Nb": "3 C at 2.24 Å, 3 P (1 at 2.56 and 2 at 2.58 Å), 2 Nb at 2.95 and 3.46 Å and 8 Ta (2 at 2.97, 2 at 3.26 and 4 at 3.32 Å) [NbC₃P₃ octahedron, angles 80 to 98°]", "C1 and C2": "4 Ta at 2.21 Å and 2 Nb at 2.24 Å", "P1 and P2": "4 Ta at 2.56 to 2.58 Å and 2 Nb at 2.56 to 2.58 Å"}, "lowest_mixture_of_other_formulas": [{"formula": "TaC", "space_group": "Fm-3m", "share_of_atoms": 0.5, "formation_energy_eV_per_atom": -0.688, "structure_is_from": "the Materials Project"}, {"formula": "NbP", "space_group": "I4_1md", "share_of_atoms": 0.333, "formation_energy_eV_per_atom": -1.107, "structure_is_from": "the Materials Project"}, {"formula": "TaP", "space_group": "I4_1md", "share_of_atoms": 0.167, "formation_energy_eV_per_atom": -1.028, "structure_is_from": "the Materials Project"}], "energy_above_that_mixture_meV_per_atom": 26}, "structure": {"cell": {"a": 9.901, "b": 5.716, "c": 11.947, "beta": 106.03}, "sites": [["Ta", "8f", 0.1164, 0.0868, 0.0994], ["Ta", "8f", 0.2187, 0.0816, 0.4005], ["Nb", "8f", 0.0483, 0.4186, 0.9006], ["C", "4c", 0.25, 0.25, 0], ["C", "8f", 0.0855, 0.2435, 0.5], ["P", "4e", 0, 0.9166, 0.25], ["P", "8f", 0.1668, 0.4167, 0.2505]], "relaxed_in": "r²SCAN", "before_relaxation": {"source": "a calculated one from the Open Quantum Materials Database", "space_group": "C2/c", "cell": {"a": 9.887, "b": 5.714, "c": 12.066, "beta": 105.87}, "sites": [["Ta", "8f", 0.1165, 0.0868, 0.0995], ["Ta", "8f", 0.2183, 0.0818, 0.4004], ["Nb", "8f", 0.0481, 0.4181, 0.9], ["C", "4c", 0.25, 0.25, 0], ["C", "8f", 0.0854, 0.2438, 0.5], ["P", "4e", 0, 0.917, 0.25], ["P", "8f", 0.167, 0.4166, 0.2505]]}}, "notes_on_the_results": {"notes": ["Through its 3 C and 3 P, each Ta shares a face with 1 Ta, edges with 5 Ta and 4 Nb, and corners with 5 Ta (Ta–C/P–Ta 136 to 180°) and 4 Nb. Through its 3 C and 3 P, Nb shares a face with 1 Nb, edges with 8 Ta and 1 Nb, and corners with 8 Ta and 1 Nb (Nb–C–Nb 180°).", "The formation energy is relative to bcc Ta, bcc Nb, graphite and black P (measured enthalpies usually start from red P or else from white P, which lies higher).", "No lower state came from starting with parallel or opposed spins."]}, "run_times": {"relaxation_and_ground_state": ["The learned potential PET-MAD, first guess at the structure, which DFT may not use (24 atoms): 10 s on 4 vCPUs (AMD EPYC).", "r²SCAN single point (24 atoms, 32 k-points, spin-polarised): 19 s on 4 vCPUs (AMD EPYC).", "r²SCAN single point, 11 runs: from 8 s (24 atoms, 96 k-points, spin-polarised, light settings) to 94 s (48 atoms, 54 k-points, spin-polarised, light settings) on 16 vCPUs, summing to 5.8 min.", "r²SCAN relaxation, 2 runs (24 atoms): 24 s (144 k-points, 5 steps) and 46 s (288 k-points, 4 steps) on 16 vCPUs (Intel Xeon).", "r²SCAN single point with band energies (24 atoms, 144 k-points, bands at 219 k-points): 45 s on 16 vCPUs (Intel Xeon).", "r²SCAN single point with density of states (24 atoms, 64 k-points, 512-point k-mesh for the density of states): 29 s on 16 vCPUs (Intel Xeon).", "r²SCAN+SOC single point with density of states (24 atoms, 64 k-points, 512-point k-mesh for the density of states): 1.8 min on 16 vCPUs (Intel Xeon).", "Together these used 2.7 vCPU-hours."]}}